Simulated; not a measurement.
{"formula": "Be2B", "space_group": "Fm-3m", "property": "the elastic constants, and the bulk, shear and Young's moduli, in HSE06+D3", "method": {"name": "small strains in HSE06, starting from the crystal as relaxed in HSE06+D3", "program": "dft", "run_in": "HSE06+D3", "as_run": ["The DFT code strained the relaxed crystal in HSE06+D3. Its stresses are corrected for a coarse k-mesh by runs of r²SCAN+rVV10. r²SCAN has next to no gap there, so that correction is rough."], "in_general": "The crystal is relaxed in HSE06, with D3 dispersion if its ground state is in HSE06+D3 or has layers, chains or molecules, and strained slightly along each independent direction, in its magnetic order. Each cell's atoms are relaxed on a coarse k-mesh, and r²SCAN's change of stress on a fine one corrects for that, except in magnetic, correlated or nearly gapless insulators. The moduli are Hill's means at 0 K. The DFT code relaxes the crystal and each strained cell's atoms, and gives the stresses. Our own scripts combine them and fit the constants."}, "caution": "Some of these results are doubtful; see the notes after them.", "structure": {"cell": {"a": 4.499}, "sites": [["Be", "8c", 0.25, 0.25, 0.25], ["B", "4a", 0, 0, 0]], "relaxed_in": "HSE06+D3", "starting_structure": "a measured one from the Crystallography Open Database"}, "values": {"bulk_modulus_in_HSE06+D3_in_GPa": 160, "shear_modulus_in_HSE06+D3_in_GPa": 114, "Young's_modulus_in_HSE06+D3_in_GPa": 277}, "notes_on_the_results": {"notes": ["The DFT code strained the relaxed crystal in HSE06+D3. Its stresses are corrected for a coarse k-mesh by runs of r²SCAN+rVV10. r²SCAN has next to no gap there, so that correction is rough.", "Elastic constants in GPa (atoms relaxed under strains of about 2%): C₁₁ = 270, C₁₂ = 104, C₄₄ = 142.", "A polycrystal, by Hill's mean: bulk modulus 160 GPa, shear modulus 114 GPa, Young's modulus 277 GPa, Poisson's ratio 0.21.", "With 1,331 k-points on the coarse mesh in place of 1,000, the bulk and shear moduli are 159 and 111 GPa, and single strains' stiffnesses move by up to 7%.", "Held at the hybrid's lattice and not its own, and with its atoms relaxed, r²SCAN+rVV10 gives a bulk modulus of 173 GPa and a shear modulus of 127 GPa."], "on_the_method": {"caveats": ["With 1,331 k-points on the coarse mesh in place of 1,000, the bulk and shear moduli are 159 and 111 GPa, and single strains' stiffnesses move by up to 7%."]}}, "run_times": {"this_calculation": ["r²SCAN+rVV10 relaxation in a fixed cell for the elastic constants (3 atoms, 23×23×23 k-mesh, 1 step): 3 s on 4 vCPUs (AMD EPYC).", "r²SCAN+rVV10 relaxation in a fixed cell for the elastic constants, 2 runs (3 atoms, 23×23×23 k-mesh, 3 steps): 6 to 12 s each on 16 vCPUs.", "HSE06+D3 relaxation in a fixed cell for the elastic constants, 2 runs (3 atoms, 10×10×10 k-mesh): 53 s (3 steps) and 2.2 min (4 steps) on 16 vCPUs.", "r²SCAN+rVV10 single point for the elastic constants, 6 runs (3 atoms): from 2 s (10×10×10 k-mesh) to 6 s (23×23×23 k-mesh) on 4 vCPUs, summing to 22 s.", "HSE06+D3 single point for the elastic constants, 2 runs (3 atoms, 11×11×11 k-mesh): 16 to 17 s each on 16 vCPUs (AMD EPYC).", "Together these used 64 vCPU-minutes."]}}